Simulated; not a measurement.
{"property": "binding of a point defect to a dislocation", "host": "SiC", "host_structure": "zinc-blende", "dislocation": "Lomer edge dislocation", "burgers_vector": "1/2⟨110⟩, 3.08 Å long", "line": "⟨110⟩", "glide_plane": "{001}", "core": "C core", "form": "5/7 ring (rings as seen along the line)", "defect": "Si in place of C", "series": ["Substitutes for C, and its vacancy, at the Lomer edge dislocation (C core) in 3C-SiC, by defect", "Si in place of C at the dislocations of 3C-SiC, by dislocation"], "definition": "The defect's energy in the perfect crystal less that at its best place found at the core, each over the same cell without it, so that a positive value means attraction. The defect is defined by the atoms added and removed, and may take any shape. The main value has the Fermi level at the middle of each method's own gap, and on each side the charge that HSE06 makes stable there, among those found. The cores' own bands keep their filling.", "cell": "A periodic cell of 560 atoms, 12.3 Å long along the line, has two straight dislocations of opposite sign. Each lies 15 Å from the nearest other, and the cell was strained to cancel its mean stress, except along the line. The two cores are chemically unlike. One dislocation takes the defect.", "method": "Plane-wave PAW DFT in our DFT code, at 0 K, with no vibrations or spin–orbit coupling. Every run has a cutoff of 330 eV (the middle of its fade, and below the program's default for many elements) and Gaussian smearing of 0.01 eV. r²SCAN relaxed the structures, at its own lattice. The values in HSE06 and a dielectric-dependent r²SCAN hybrid (15.3% exact exchange, which is 1/ε∞ in r²SCAN) are single points on those. Each supercell's energy follows our DFT code's search for lower electronic states, magnetic ones included. The reference is a perfect supercell of 576 atoms with the same length along the line. Forces are under 0.02 eV/Å, at the k-point (¼, ¼, ¼). Charged cells have Kumagai and Oba's correction, with r²SCAN's static permittivity (a mean of 9.8), and the two cells are aligned by the potential at the atoms farthest from the cores. A charge counts only where our own test finds its carriers bound to the defect, and not spread through the cell or along a core. A carrier that only a hybrid's own relaxation would trap is missed.", "search": "At the core the learned potential PET-MAD made 55 relaxations, from unlike sites and from random leaps. At each charge of the main search another learned potential relaxed 33 starts. DFT relaxed 24 structures: the lowest of those and some sites picked for their strain or bonding, and at other charges its own lowest and some with a bond opened. The perfect crystal was searched likewise, with 9 in DFT.", "known_errors": "This kind of calculation missed its small check against measurements. In Si, r²SCAN binds neutral O 44% and neutral B 90% more strongly than measured, and neutral Au 53% more weakly, though measurements average over sites. A weaker check of sites, mostly against images of nitride alloys, passed with 9 of 10: in eight cases in GaN, AlN and diamond (four from one experiment) r²SCAN puts the solute on the observed side of the core, as its size alone would, and in GaN it picks the dislocation that gathers more Al, but not the one that gathers more Mg. Binding energies in other hosts, and the charge levels, are unchecked. In 15 repeats, a cell with 1.8 times the atoms changed r²SCAN's binding by 0.025 eV (3%) on average, and by up to 0.08 eV (20%) for a charged dopant in GaAs. In 5, a longer line changed it by 0.016 eV (1%) on average. In 29 random cases, two searches from different seeds, one twice as wide and neither with exchanges of atoms, gave main values within 0.05 eV in 25. For a vacancy and an interstitial in SiC they differed by 0.6 and 0.7 eV (19 and 66%). In 6 cases the energy at some charge differed by over 0.1 eV, so the other charges and the levels are less sure. On 67 bindings in 14 semiconductors, r²SCAN in VASP differed by 0.024 eV (2%) on average, and at most by 0.18 eV (43%), for Cu in InP. That leaves out five in which VASP ended in another spin state, and those in which it gave no value. In 58 tests of r²SCAN, PBEsol and RPBE on small cells, these settings gave forces within 0.5% of those at 600 eV with the default cores.", "doubts": ["Some of these results are doubtful; see the notes after them."], "charge": {"at_the_core": 0, "in_the_perfect_crystal": 0}, "binding_energy_eV": {"r²SCAN": 2.19, "HSE06": 2.17, "dielectric-dependent r²SCAN hybrid": 2.23}, "agreement": "All find attraction. They span 0.06 eV, or 3% of their mean size.", "by_charge": {"+2": {"r²SCAN at the core": "1 C + 1 Si at 1.78–2.15 Å, 0.0 μB, but not stable while the clean core is neutral, so the core itself may hold these carriers", "r²SCAN in the perfect crystal": "4 Si at 2.16–2.23 Å, 0.0 μB, and metastable, as freeing carriers to a band gains 0.18 eV"}, "+1": {"r²SCAN at the core": "1 C + 1 Si at 1.80–2.14 Å, 1.0 μB", "r²SCAN in the perfect crystal": "4 Si at 2.15–2.20 Å, 1.0 μB", "binding_eV": {"r²SCAN": 2.34, "HSE06": 2.34}}, "0": {"r²SCAN at the core": "4 Si at 2.19–2.23 Å, 0.0 μB", "r²SCAN in the perfect crystal": "4 Si at 2.15 Å, 0.0 μB", "binding_eV": {"r²SCAN": 2.19, "HSE06": 2.17}}, "−2": {"r²SCAN at the core": "leaves electrons in a band", "r²SCAN in the perfect crystal": "leaves electrons in a band"}}, "charge_levels": {"about": "Transitions between the charges that count, in eV above the perfect crystal's valence edge, so with no shallow, hydrogen-like ones. HSE06 has only the charges that r²SCAN makes stable in or near its gap, at the core or in the crystal. The core's are given only within the window in which the clean core stays neutral, as judged by the clean array's bands and by opening a bond to trap two carriers.", "r²SCAN": {"crystal's_gap": 1.72, "in_the_perfect_crystal": {"+1/0": 0.12}, "window": [0.34, 1.66], "at_the_core": "none found", "binding_eV_with_the_Fermi_level_at_the_window's_ends": [2.19, 2.19]}, "HSE06": {"crystal's_gap": 2.23, "in_the_perfect_crystal": {"+1/0": 0.32}, "window": [0.34, 2.18], "at_the_core": {"+1/0": 0.49}, "binding_eV_with_the_Fermi_level_at_the_window's_ends": [2.32, 2.17]}}, "by_place": {"about": "r²SCAN's binding at each unlike place that it relaxed, with the charge 0 there and in the perfect crystal. ", "columns": ["x from the core's middle (Å)", "y", "the clean site's volume (% over the crystal's)", "nearest atoms", "binding (eV)"], "rows": [[0.0, -4.3, 10.1, "4 Si at 2.19–2.23 Å", 2.19], [1.7, -2.1, 12.5, "4 Si at 2.19–2.26 Å", 2.14], [0.7, 0.3, -4.6, "1 C + 3 Si at 1.83–2.20 Å", 1.94], [7.7, -6.7, 0.0, "4 Si at 2.14–2.16 Å", 0.0, "between the dislocations"], [0.0, 2.8, -13.3, "4 Si at 2.08–2.09 Å", -3.0]]}, "structures_in_r²SCAN": {"about": "Of the main states. Atoms are given in Å from the guest, with z along the line, and at the core y normal to {001}. The crystal's nearest neighbours are 1.89 Å apart. A Löwdin charge depends on its basis, and suits only a comparison of the two places.", "clean_core": {"period_ang": 3.08, "in_6.16_ang_of_line": {"rings_of_3_4_5_or_7_atoms": {"5": 4, "7": 4}, "atoms_without_their_four_usual_neighbours": {"C bonded to 1 C and 3 Si": 4}}, "shortest_and_longest_bonds_ang": {"Si–C": [1.79, 2.07], "C–C": [1.64, 1.64]}, "least_and_greatest_bond_angle_deg": [92, 129]}, "at_the_core": {"ang_from_the_core's_middle": 4.3, "side": "away from the extra half-plane (stretched)", "clean_site's_Voronoi_volume_percent_over_the_crystal's": 10.1, "clean_site's_neighbours": {"Si": 4}, "electron's_potential_energy_at_the_clean_site_over_the_far_atoms'_eV": -0.73, "nearest_atoms": "4 Si at 2.19–2.23 Å", "ang_off_its_site": 0.02, "host_atoms_that_moved_over_0.3_bonds": 0, "Lowdin_charge_e": -0.13, "moment_added_to_the_cell_muB": 0.0, "atoms": ["Si 0.00 0.00 0.00", "Si 0.00 1.34 -1.74", "Si 0.00 1.34 1.74", "Si 1.78 -1.35 0.00", "Si -1.78 -1.35 0.00", "C 0.00 -0.01 3.14", "C 0.00 -0.01 -3.14", "C 3.29 -0.12 0.00", "C -3.29 -0.12 0.00", "C 1.60 -2.42 -1.57", "C -1.60 -2.42 -1.57", "C 1.60 -2.42 1.57", "C -1.60 -2.42 1.57", "C -1.82 2.25 -1.58", "C 1.82 2.25 -1.58", "C -1.82 2.25 1.58", "C 1.82 2.25 1.58"]}, "in_the_perfect_crystal": {"nearest_atoms": "4 Si at 2.15 Å", "ang_off_its_site": 0.0, "host_atoms_that_moved_over_0.3_bonds": 0, "Lowdin_charge_e": -0.18, "moment_added_to_the_cell_muB": 0.0, "relaxation_volume_from_the_cell's_pressure_ang3": 15.8, "atoms": ["Si 0.00 0.00 0.00", "Si -1.02 0.72 1.75", "Si -1.02 0.72 -1.75", "Si 2.03 0.72 0.00", "Si 0.00 -2.15 0.00", "C 0.00 0.00 -3.15", "C 0.00 0.00 3.15", "C 2.74 0.00 1.58", "C 2.74 0.00 -1.58", "C 0.91 -2.58 1.58", "C 0.91 -2.58 -1.58", "C 1.83 2.58 0.00", "C -1.83 -2.58 0.00", "C -0.92 2.59 1.58", "C -2.74 0.00 1.58", "C -0.92 2.59 -1.58", "C -2.74 0.00 -1.58"]}}, "notes_on_the_results": {"doubts": ["So whatever happens over about 5 Å from a core may owe more to the cell than to a lone dislocation."]}, "run_times": ["r²SCAN relaxation of the host alone in the dipole's cell, with a search for lower electronic states, in our DFT code (560 atoms): 261 s on 16 vCPUs (AMD EPYC).", "a search of a defect's sites and shapes, with the learned potential PET-MAD, 2 runs (560 to 576 atoms): 303 to 364 s each on 16 vCPUs (AMD EPYC).", "r²SCAN relaxation of the defect in the dipole's cell, with a search for lower electronic states, in our DFT code, 24 runs (560 atoms): 17 to 115 s each on one H100.", "relaxations with a learned potential, and not DFT, 8 runs (560 to 576 atoms): 5 to 9 s each on one shared H100.", "HSE06 single point of the defect in the dipole's cell, with a search for lower electronic states, in our DFT code, 3 runs (560 atoms): 29 to 30 s each on one H100.", "HSE06 single point of the host alone in the dipole's cell, with a search for lower electronic states, in our DFT code (560 atoms): 32 s on one H100.", "r²SCAN relaxation of carriers that the clean core traps, in the dipole's cell, with a search for lower electronic states, in our DFT code, 2 runs (560 atoms): 290 to 336 s each on 16 vCPUs (AMD EPYC).", "dielectric-dependent r²SCAN hybrid single point of the defect in the dipole's cell, with a search for lower electronic states, in our DFT code (560 atoms): 38 s on one H100.", "dielectric-dependent r²SCAN hybrid single point of the host alone in the dipole's cell, with a search for lower electronic states, in our DFT code (560 atoms): 39 s on one H200.", "r²SCAN relaxation of the host alone in the perfect supercell, with a search for lower electronic states, in our DFT code (576 atoms): 245 s on 16 vCPUs (AMD EPYC).", "r²SCAN relaxation of the defect in the perfect supercell, with a search for lower electronic states, in our DFT code, 9 runs (576 atoms): 249 to 1,307 s each on 16 vCPUs (AMD EPYC).", "HSE06 single point of the defect in the perfect supercell, with a search for lower electronic states, in our DFT code, 2 runs (576 atoms): 39 to 80 s each on one H200.", "HSE06 single point of the host alone in the perfect supercell, with a search for lower electronic states, in our DFT code (576 atoms): 29 s on one H200.", "HSE06 single point of the defect in the perfect supercell, with a search for lower electronic states, in our DFT code (576 atoms): 31 s on one H100.", "dielectric-dependent r²SCAN hybrid single point of the defect in the perfect supercell, with a search for lower electronic states, in our DFT code (576 atoms): 42 s on one H100.", "dielectric-dependent r²SCAN hybrid single point of the host alone in the perfect supercell, with a search for lower electronic states, in our DFT code (576 atoms): 36 s on one H200."]}